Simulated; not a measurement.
{"formula": "BaSr2Ca", "space_group": "P2/m", "property": "a calculation that gave no result", "of": {"calculation": "a calculation of field gradients", "settings": {"element": "Ba", "spin_orbit": false}}, "method": {"name": "a calculation of field gradients, for the crystal as relaxed in r²SCAN", "program": "dft"}, "caution": "The crystal's structure or ground state is in some doubt; see the notes after the results.", "structure": {"cell": {"a": 4.156, "b": 6.744, "c": 8.068, "beta": 101.39}, "sites": [["Ba", "1a", 0, 0, 0], ["Sr", "2n", 0.2684, 0.5, 0.7401], ["Ca", "1g", 0.5, 0, 0.5]], "relaxed_in": "r²SCAN", "starting_structure": "a calculated one from the Alexandria database"}, "ground_state": {"method": "r²SCAN", "program": "dft", "energy_above_hull_meV_per_atom": 32, "magnetic_order": "antiferromagnetic"}, "notes_on_the_results": {"notes": ["The electrons settled in another state when they were calculated again.", "The remaining notes are on the crystal's structure and ground state.", "Only some starts reach its moments, and DFT often gives such a metal moments that the real one lacks, so this one's may not be real."]}, "run_times": {"this_calculation": ["r²SCAN single point with electric field gradients, 2 runs (8 atoms, 936 k-points, spin-polarised): 12 to 23 min each on 16 vCPUs."]}}